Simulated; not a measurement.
{"formula": "LaHfSbO6", "space_group": "P-31c", "property": "refractive index and optical absorption", "method": {"name": "r²SCAN by independent particles, moved to HSE06's gap, without excitons, local fields, phonons or spin–orbit coupling", "program": "dft", "known_error": "In our tests on 54 crystals with direct gaps over 1.2 eV, it missed the refractive index measured below the gap by 3% on average, while Abbe numbers were about a quarter too high, and absorption near the edge was often only half the measured."}, "notes": ["If p, d or f levels of Sb form a band edge, spin–orbit coupling mixes them, which can brighten a weak or forbidden transition, though not one that parity forbids, and can shrink the spread between polarisations. r²SCAN misplaces the f levels of La, so the transitions from or to them are unreliable.", "The remaining notes are on the crystal's structure and ground state.", "The gap in r²SCAN is typically 20 to 30% too narrow, by our tests."], "values": {"refractive_index_at_long_wavelengths": 1.9, "electronic_permittivity": 3.62, "refractive_index_at_589_nm": 1.93, "refractive_index_at_589_nm_by_polarisation": {"across c": 1.95, "along c": 1.89}, "birefringence_at_long_wavelengths": 0.06, "birefringence_at_589_nm": 0.064, "abbe_number": 45, "onset_of_direct_absorption_at_1_per_μm_eV": 5.87, "onset_above_band_gap_eV": 0.42, "onset_of_direct_absorption_at_10_per_μm_eV": 6.16, "direct_absorption_at_589_nm_per_μm": 0, "efficiency_of_an_ideal_solar_cell_0.5_μm_thick_by_direct_absorption_percent": 0.0}, "structure": {"cell": {"a": 5.396, "c": 10.295}, "sites": [["La", "2b", 0, 0, 0], ["Hf", "2c", "1/3", "2/3", 0.25], ["Sb", "2d", "2/3", "1/3", 0.25], ["O", "12i", 0.0134, 0.3751, 0.6424]], "relaxed_in": "r²SCAN", "starting_structure": "a calculated one from the Alexandria database"}, "ground_state": {"method": "r²SCAN", "program": "dft", "energy_above_hull_meV_per_atom": 36, "magnetic_order": "none"}, "notes_on_the_results": {"notes": ["Every transition is moved up by 1.09 eV, which makes the least direct gap 5.58 eV, as in HSE06. The band gap in HSE06 is 5.45 eV, and without phonons nothing is absorbed between the two.", "The transition across r²SCAN's least direct gap, at Γ, is weak: its Kane energy 2|p|²/m is 0.05 eV, as a mean over polarisations (0.08 across c and 0.00 along c). That is summed over the 2 transitions within about 0.03 eV of the lowest. The first transition at that point whose mean Kane energy is 1 eV or more lies 0.58 eV higher.", "Some polarisation reaches 1 per μm at 5.82 eV, and at 5.94 eV all of them do, a spread of 0.12 eV. By axis, it is first reached at 5.94 eV across c and 5.82 eV along c.", "Up to 13 eV, the mean ε₂, smoothed by 0.1 eV, has peaks of 5.0 at 8.5 eV and 5.8 at 10.0 eV.", "The onsets share the error of HSE06's gap. In our tests on crystals other than halides to which it gave 4 to 6 eV, HSE06 missed 14 measured band gaps by 0.4 eV on average, nearly always too narrow, and 28 edges of absorption by as much, either way."]}, "run_times": {"this_property": ["HSE06 single point with band energies (18 atoms, 32 k-points, bands at 1 k-point): 17 s on 16 vCPUs (AMD EPYC).", "r²SCAN single point with independent-particle optics (18 atoms, 75 k-points, 178 bands, k·p interpolation between the k-points): 67 s on 4 vCPUs (AMD EPYC).", "r²SCAN single point with independent-particle optics (18 atoms, 75 k-points, 1 k-point for the optics, 66 empty bands): 16 s on 4 vCPUs (AMD EPYC).", "Together these used 10 vCPU-minutes."]}}